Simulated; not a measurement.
{"formula": "Ba2Ru3O9", "space_group": "I23", "property": "magnetic moments under pressure", "method": {"name": "r²SCAN, from cells of slightly less and more volume with the shape and atoms relaxed, at 0 K", "program": "dft", "known_error": "In our tests of r²SCAN on three strongly magnetic metals, the net moment's fall with pressure was within 12% of the measured one in two of them, but three times too small in YFe₂, and in 29 crystals whose d ln m/d ln V was 1 or more, another meta-GGA found no magnetic order in half, and typically differed by a factor of two in the rest."}, "notes": ["The remaining notes are on the crystal's structure and ground state.", "Without a U, r²SCAN can turn an insulating oxide or halide with moments into a metal.", "r²SCAN can give a metal moments that are too large, or that the real one lacks, and can choose the wrong order."], "caution": "Some of these results are doubtful; see the notes after them.", "values": {"log_moment_slope_with_log_volume": 1.36, "hydrostatic_bulk_modulus_GPa": 95.4}, "structure": {"cell": {"a": 9.353}, "sites": [["Ba", "8c", 0.189, 0.189, 0.189], ["Ru", "12e", 0.3571, 0.5, 0], ["O", "12d", 0.3431, 0, 0], ["O", "24f", 0.0147, 0.3545, 0.7071]], "relaxed_in": "r²SCAN", "starting_structure": "a guess, made by putting other elements into another crystal's structure, and relaxing or resizing it with learned potentials"}, "ground_state": {"method": "r²SCAN", "program": "dft", "energy_above_hull_meV_per_atom": 0, "magnetic_order": "antiferromagnetic"}, "notes_on_the_results": {"notes": ["With 2% less and more volume (steps of 0.02 in ln V), and the shape and atoms relaxed, in the same magnetic order, the pressure changes by +1.99 and −1.83 GPa, which is a bulk modulus of 95.4 GPa.", "The integral of the spin density's size, which is 0.37 μB per atom, changes by −3.20% when squeezed and by +2.25% when stretched, so d ln m/d ln V is 1.36.", "Its elastic constants didn't settle whether the structure is mechanically stable, and these results are for it with its symmetry kept.", "The remaining notes are on the crystal's structure and ground state.", "The ground state's Fermi level lies less than 0.1 eV below a gap of about 0.5 eV, with 2 holes between them for every 56 atoms.", "The ground state leaves out spin–orbit coupling, which is strong on Ru, and can change or remove the moments, and with them the order and any gap."]}, "run_times": {"this_property": ["r²SCAN relaxation in a fixed cell, 3 runs (56 atoms, 108 k-points, spin-polarised): from 81 s (1 step) to 5.3 min (5 steps) on 16 vCPUs (AMD EPYC), summing to 10 min."]}}